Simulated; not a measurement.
{"formula": "Sr3O2(SO4)", "space_group": "Cmc2_1", "property": "spontaneous polarisation and its reversal", "method": {"name": "r²SCAN, by the Berry phase along a path from a relaxed non-polar structure, at 0 K", "program": "The DFT code, with our own scripts for that structure, the path, the branch and the barrier", "known_error": "In our tests on 22 ferroelectric phases, the polarisation at 0 K was typically 28% from the one measured at finite temperature and usually too high, by half or more in all five with barriers under 5 meV per atom. At worst it was 6.6 times the measured one in SrBi₂Ta₂O₉ and 3.5 times in Sn₂P₂S₆, or 1.9 and 2.3 times other published values, which we took up only after seeing those misses. No measurement tests the barrier or the field."}, "notes": ["The polarisation is the change from the reference, a non-polar structure halfway to the reversed crystal, on the one branch that the Berry phase follows over 7 points of a path from there to the crystal, which are interpolated and not relaxed. It is the charge that this route carries, and one that moves other atoms, or turns whole molecules, can give another size or the opposite sign.", "The reference was relaxed with its symmetry held, and is given with its own axes, origin and order of sites.", "References were sought only in the crystal's primitive cell. An antipolar order that needs a larger cell wasn't tried, and could lie far lower, even below the crystal.", "The remaining notes are on the crystal's structure and ground state.", "The gap in r²SCAN is typically 20 to 30% too narrow, by our tests."], "caution": "Some of these results are doubtful; see the notes after them.", "values": {"spontaneous_polarisation_μC_per_cm2": 0.6, "switching_barrier_upper_bound_meV_per_atom": 2.5, "polar_well_depth_upper_bound_meV_per_atom": 0.9, "ideal_switching_field_upper_bound_MV_per_cm": null, "its_components_along_the_axes_μC_per_cm2": {"c": -0.6}, "quanta_between_branches_μC_per_cm2": {"c": 28.5}, "shifts_along_the_polarisation_Å": {"Sr1": 0.01, "Sr2": 0.0, "S": -0.01, "O1": -0.25, "O2": 0.14, "O3": 0.04, "O4": 0.01}, "reference_band_gap_eV": 3.22, "reference_energy_above_the_crystal_meV_per_atom": 0.9, "reference_structure": {"space_group": "P2_1/m", "cell": {"a": 7.272, "b": 6.099, "c": 7.514, "beta": 101.88}, "sites": [["Sr", "2e", 0.1166, 0.25, 0.4338], ["Sr", "2e", 0.1226, 0.25, 0.8977], ["Sr", "2e", 0.6184, 0.25, 0.275], ["S", "2e", 0.6327, 0.25, 0.7904], ["O", "2e", 0.5041, 0.25, 0.9195], ["O", "2e", 0.5263, 0.25, 0.6004], ["O", "4f", 0.1424, 0.5055, 0.6847], ["O", "4f", 0.2459, 0.55, 0.1773]]}}, "structure": {"cell": {"a": 9.627, "b": 11.678, "c": 6.05}, "sites": [["Sr", "4a", 0, 0.0882, 0], ["Sr", "8b", 0.2131, 0.3976, 0.002], ["S", "4a", 0, 0.3252, 0.5039], ["O", "4a", 0, 0.2951, 0.7445], ["O", "4a", 0, 0.4517, 0.4792], ["O", "8b", 0.1255, 0.2773, 0.3954], ["O", "8b", 0.163, 0.0012, 0.25]], "relaxed_in": "r²SCAN", "starting_structure": "a calculated one from the Alexandria database"}, "ground_state": {"method": "r²SCAN", "program": "dft", "energy_above_hull_meV_per_atom": 110, "magnetic_order": "none"}, "notes_on_the_results": {"notes": ["The shifts of the crystal's sites run from the reference to the crystal, and are measured from the mean of the O atoms. The largest shift in any direction is 1.01 Å, of O.", "The path has a hump, 42% of the way from the crystal to the reference. It may be far smaller or absent on a better path, and another route could be easier. Without the hump, the barrier would be the reference's own height.", "No switching field is given, since the polarisation is under 1 μC/cm².", "The path has a gap at every point that was calculated.", "The search went on to far references, which take a large shear, or a shift of over 1.2 Å for some atom or 0.56 Å as a root mean square, but any that DFT was given couldn't be relaxed, or changed too far as it relaxed."]}, "run_times": {"this_property": ["r²SCAN relaxation, 5 runs (20 atoms): from 9 s (32 k-points, 2 steps) to 25 s (36 k-points, 16 steps) on 16 vCPUs, summing to 77 s.", "r²SCAN single point, 3 runs (20 atoms): from 13 s (147 k-points) to 16 s (120 k-points) on 16 vCPUs (Intel Xeon), summing to 42 s.", "r²SCAN single point with band energies (20 atoms, 36 k-points, bands at 92 k-points): 21 s on 16 vCPUs (AMD EPYC).", "r²SCAN single point with band energies (20 atoms, 36 k-points, bands at 16 k-points): 20 s on 4 vCPUs (Intel Xeon).", "r²SCAN single point with Berry-phase polarisation, 7 runs (20 atoms, 4×4×4 k-mesh): 32 to 47 s each on 4 vCPUs (Intel Xeon), summing to 4.7 min.", "The learned potential PET-OMat, screening of polarisation-switching paths (20 atoms, 2 paths): 25 s on 4 vCPUs (AMD EPYC).", "Together these used 59 vCPU-minutes."]}}